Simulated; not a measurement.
{"formula": "Na2Mn2OSe2", "space_group": "I4/mmm", "property": "magnetic ground state among collinear orders", "method": {"name": "r²SCAN", "program": "dft", "known_error": "On insulators without a U in our tests, it told rightly whether a magnet has a net moment or is an antiferromagnet in 124 of 135, missed measured ordered moments by 0.4 μB on average, and gave an order to 9 of 22 that really have none. Its competing phases and elements may have used any of our builds. Put on one zero, their energies agreed within 0.13 meV per atom in nine of ten, but about one magnetic run in fifty ended in another state."}, "notes": ["The moments are spins alone, and a site's is that within a sphere whose radius is about 0.4 of its atom's shortest bond."], "caution": "Some of these results are doubtful; see the notes after them.", "structure": {"cell": {"a": 4.169, "c": 14.813}, "sites": [["Na", "4e", 0, 0, 0.1718], ["Mn", "4c", 0, 0.5, 0], ["O", "2a", 0, 0, 0], ["Se", "4e", 0, 0, 0.3723]], "relaxed_in": "r²SCAN", "starting_structure": "a calculated one from the Alexandria database"}, "values": {"magnetic_order": "antiferromagnetic", "kind_of_order_is_decided_in_this_method": true, "net_moment_μB_per_formula_unit": 0.0, "site_moments_μB": {"Mn": [3.97, -3.97]}, "list_of_orders": [{"order": "the ground state's order (spins opposed in all of the Mn–Mn pairs at 2.99 Å, none at 4.22 Å and all at 7.36 Å)", "energy_meV_per_magnetic_atom": -125}, {"order": "spins opposed in all of the Mn–Mn pairs at 2.99 Å, none at 4.22 Å and none at 7.36 Å", "energy_meV_per_magnetic_atom": -124}, {"order": "spins opposed in half of the Mn–Mn pairs at 2.99 Å, all at 4.22 Å and all at 7.36 Å", "energy_meV_per_magnetic_atom": -99}, {"order": "spins opposed in half of the Mn–Mn pairs at 2.99 Å, all at 4.22 Å and none at 7.36 Å", "energy_meV_per_magnetic_atom": -97}, {"order": "parallel spins", "energy_meV_per_magnetic_atom": 0}]}, "ground_state": {"method": "r²SCAN", "program": "dft", "energy_above_hull_meV_per_atom": 9}, "notes_on_the_results": {"notes": ["By their coarse meshes of k-points, the list's energies can be several meV off.", "Spins are opposed in all of the Mn–Mn pairs at 2.95 Å and in none at 4.17 Å. The spins form alternating (101) layers, 2.0 Å apart. The pairs that O bridges at over 140° are Mn–O–Mn at 4.17 Å (180°), all parallel.", "This is the lowest state found from eight collinear starts. The list's distances and energies, per Mn, are from rougher runs with fewer k-points, on the structure relaxed from parallel spins. With the two compared states relaxed and with the full k-points, this state lies 135 meV per Mn below parallel spins. The list leaves out further states, from −86 up.", "Without a U, the gap in r²SCAN of a compound with moments on an open d shell can be several times too narrow."]}}